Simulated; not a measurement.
{"formula": "Ca3Zn2Bi4", "space_group": "C2/m", "property": "plasma frequency and Fermi velocity", "method": {"name": "r²SCAN+rVV10", "program": "The DFT code and BoltzTraP2 26.3.1", "known_error": "In our tests on 28 metals, its plasma frequencies missed the measured ones by 13% in the median and were mostly too high, most of all in the magnets Fe and FeSn, at 1.7 and 2.6 times the measured."}, "notes": ["BoltzTraP2 interpolated the bands from 1690 irreducible k-points. The sums over the Fermi surface are at 300 K, without spin–orbit coupling. The plasma frequency is Drude's, unscreened. All electrons are taken to have one mean free path λ, which isn't calculated. Correlations that make electrons heavier are left out."], "structure": {"cell": {"a": 16.52, "b": 4.589, "c": 7.226, "beta": 113.34}, "sites": [["Ca", "2a", 0, 0, 0], ["Ca", "4i", 0.1348, 0, 0.6185], ["Zn", "4i", 0.3327, 0, 0.0216], ["Bi", "4i", 0.2114, 0, 0.2251], ["Bi", "4i", 0.4904, 0, 0.7001]], "relaxed_in": "r²SCAN+rVV10", "starting_structure": "a calculated one from the Alexandria database"}, "values": {"plasma_frequency_eV": 2.49, "rms_fermi_velocity_1e5_m_per_s": 5.41, "resistivity_times_mean_free_path_1e-16_ohm_m2": 46.0, "lowest_plasma_frequency_eV": 1.6, "highest_plasma_frequency_eV": 3.23, "resistivity_times_mean_free_path_along_best_axis_1e-16_ohm_m2": 31.9, "resistivity_times_mean_free_path_along_worst_axis_1e-16_ohm_m2": 93.7}, "ground_state": {"method": "r²SCAN+rVV10", "program": "dft", "energy_above_hull_meV_per_atom": 33, "magnetic_order": "none"}, "notes_on_the_results": {"notes": ["The plasma frequency is 3.23 eV along c, 2.37 along b and 1.60 normal to the bc plane, with a root mean square of 2.49. On their own k-mesh, these sums have 0.23 states per eV and atom at the Fermi level.", "The resistivity times λ is 31.9 × 10⁻¹⁶ Ω m² along c, 42.9 along b and 93.7 normal to the bc plane, with a harmonic mean of 46.0."]}, "run_times": {"this_property": ["r²SCAN+rVV10 single point with band energies, 7 runs (9 atoms, 200 k-points): from 12 s (bands at 94 k-points) to 41 s (bands at 1,690 k-points) on 16 vCPUs, summing to 2.7 min.", "BoltzTraP2, band interpolation and Boltzmann transport, 4 runs (9 atoms): from 3 s (5 bands, 94 irreducible k-points) to 15 s (5 bands, 1,690 irreducible k-points) on 4 vCPUs (AMD EPYC), summing to 27 s.", "Together these used 45 vCPU-minutes."]}}